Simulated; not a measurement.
{"formula": "HfTeS4", "space_group": "P2/m", "property": "lattice thermal conductivity", "of": {"temperature_K": 300}, "method": {"name": "harmonic phonons by finite displacements in r²SCAN+rVV10", "program": "Our DFT code for the forces and phonopy 4.13 for the interpolation, with our own scripts for the force constants and sums", "known_error": "In our tests of r²SCAN, 11 of 136 crystals with a measured structure had an imaginary mode, and in 7 crystals whose lowest mode was at 20i to 73i cm⁻¹, VASP's lay within 9 cm⁻¹ of it."}, "notes": ["Wavevectors q are in the reciprocal axes of the conventional cell.", "The values leave out spin–orbit coupling.", "The remaining notes are on the crystal's structure and ground state.", "The gap in r²SCAN+rVV10 is typically 20 to 30% too narrow, by our tests."], "caution": "Some of these results are doubtful; see the notes after them.", "structure": {"cell": {"a": 6.539, "b": 3.701, "c": 5.867, "beta": 90.68}, "sites": [["Hf", "1a", 0, 0, 0], ["Te", "1e", 0.5, 0.5, 0], ["S", "2m", 0.3213, 0, 0.2512], ["S", "2n", 0.1575, 0.5, 0.7565]], "relaxed_in": "r²SCAN+rVV10", "starting_structure": "a calculated one from the Alexandria database"}, "values": {"conductivity_W_per_m_K": null}, "ground_state": {"method": "r²SCAN+rVV10", "program": "our DFT code", "energy_above_hull_meV_per_atom": 72, "magnetic_order": "none"}, "notes_on_the_results": {"notes": ["No conductivity was calculated, since the Boltzmann equation needs every phonon to be real.", "There are imaginary modes at 4 of the 8 wavevectors that were calculated. The lowest calculated mode is 41i cm⁻¹ at q = (0, 1/2, 0). It has 70% of its kinetic energy on Te and 30% on S. Te moves furthest. So the crystal would distort at 0 K, unless zero-point motion prevents it. Heat can make such a structure stable, which harmonic phonons can't show."]}, "run_times": {"this_property": ["Our DFT code, r²SCAN+rVV10 single point, 17 runs (6 atoms, 192 k-points): 16 to 26 s each on 4 vCPUs (Intel Xeon), summing to 7.0 min.", "Our DFT code, r²SCAN+rVV10 single point, 42 runs (12 atoms, 96 k-points): 7 to 26 s each on 16 vCPUs, summing to 12 min.", "Our DFT code, r²SCAN DFPT permittivity and Born charges with their ground state (6 atoms, 168 k-points, further k-points of its own for the field's response): 42 s on 16 vCPUs (Intel Xeon).", "phonopy, phonon spectrum and thermal properties from given force constants (6 atoms): 2 s on 4 vCPUs (AMD EPYC).", "phonopy, phonon density of states from given force constants (6 atoms): 1 s on 4 vCPUs (AMD EPYC).", "Together these used 3.9 vCPU-hours."]}}